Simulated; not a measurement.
{"formula": "Rb3NbF8", "space_group": "P6_3mc", "property": "relaxed structure and formation energy", "method": {"name": "r²SCAN", "program": "dft", "known_error": "On oxides and halides in our tests, it missed measured formation enthalpies by 0.07 eV per atom and volumes by 1% on average. Its competing phases and elements may have used any of our builds. Put on one zero, their energies agreed within 0.13 meV per atom in nine of ten, but about one magnetic run in fifty ended in another state."}, "notes": ["A learned potential took the relaxation's first steps, and DFT finished it. No distortion of lower symmetry was looked for, except any that an order of spins or orbitals brings, so the crystal may be unstable against one.", "The hull is built from a list of measured and predicted phases of these elements, in the same method. Most of those were relaxed by a learned potential and then loosely by DFT, which in a few left the potential's cell as it was.", "In our tests the cohesive energies of 22 transition metals missed by 0.4 eV per atom on average, and a compound carries its elements' errors in proportion.", "A label such as F1 counts that element's sites, in the structure's order.", "The formation energy is relative to bcc Rb, bcc Nb and F₂ molecules.", "Our list of phases has no other structure of this formula, so none was compared.", "The gap of a halide in r²SCAN is typically 25 to 35% too narrow, by our tests."], "values": {"formation_energy_eV_per_atom": -3.307, "energy_above_hull_meV_per_atom": 0, "cohesive_energy_eV_per_atom": 4.62, "band_gap_eV": 3.57, "gap_is_direct": true, "least_direct_gap_eV": 3.57, "density_g_per_cm3": 4.02, "volume_Å3_per_atom": 17.25, "magnetic_order": "none", "dimensions_of_bonding": 3, "is_polar": true, "nearest_neighbours_Å": {"Nb–F": 1.95, "Rb–F": 2.79}, "neighbours": {"Rb": "10 F (8 at 2.79 to 3.00 and 2 at 3.37 Å) [1 more F at 3.81 Å]", "Nb": "7 F (3 at 1.95, 1 at 1.96 and 3 at 1.97 Å)", "F1": "6 Rb (3 at 2.82 and 3 at 2.86 Å)", "F2": "1 Nb at 1.96 Å and 3 Rb at 2.94 Å", "F3": "1 Nb at 1.95 Å and 3 Rb (2 at 2.79 and 1 at 2.90 Å)", "F4": "1 Nb at 1.97 Å and 4 Rb (2 at 3.00 and 2 at 3.37 Å)"}, "lowest_mixture_of_other_formulas": [{"formula": "Rb2NbF7", "space_group": "P2_1/c", "share_of_atoms": 0.833, "formation_energy_eV_per_atom": -3.376, "structure_is_by_analogy": true}, {"formula": "RbF", "space_group": "Fm-3m", "share_of_atoms": 0.167, "formation_energy_eV_per_atom": -2.87, "structure_is_from": "the Materials Project"}], "energy_above_that_mixture_meV_per_atom": -16}, "structure": {"cell": {"a": 8.542, "c": 6.551}, "sites": [["Rb", "6c", 0.1566, 0.8434, 0], ["Nb", "2b", "1/3", "2/3", 0.4961], ["F", "2a", 0, 0, 0.255], ["F", "2b", "1/3", "2/3", 0.7958], ["F", "6c", 0.2056, 0.7944, 0.5707], ["F", "6c", 0.4343, 0.5657, 0.2998]], "relaxed_in": "r²SCAN", "before_relaxation": {"source": "a guess, made by putting other elements into another crystal's structure, and relaxing or resizing it with learned potentials", "space_group": "P6_3mc", "cell": {"a": 8.533, "c": 6.562}, "sites": [["Rb", "6c", 0.1567, 0.8433, 0], ["Nb", "2b", "1/3", "2/3", 0.4963], ["F", "2a", 0, 0, 0.2518], ["F", "2b", "1/3", "2/3", 0.7956], ["F", "6c", 0.2055, 0.7945, 0.572], ["F", "6c", 0.4343, 0.5657, 0.3003]]}}, "notes_on_the_results": {"notes": ["The relaxed crystal is itself among the listed phases, one built by analogy with a form of K₃TaF₈.", "No moments survive from a start with parallel spins.", "The band gap is direct, at Γ. The conduction bands are as low at a point near k = (0, 0, 0.36), to within 0.01 eV. Here k is in the reciprocal axes of the conventional cell."]}, "run_times": {"relaxation_and_ground_state": ["The learned potential PET-MAD, first guess at the structure, which DFT may not use (24 atoms): 11 s on 4 vCPUs (Intel Xeon).", "r²SCAN single point, 2 runs (24 atoms): 47 s (36 k-points, spin-polarised) and 47 s (150 k-points) on 4 vCPUs (Intel Xeon).", "r²SCAN relaxation (24 atoms, 36 k-points, 4 steps): 9 s on 16 vCPUs (AMD EPYC).", "r²SCAN single point with band energies (24 atoms, 36 k-points, bands at 45 k-points): 38 s on 16 vCPUs (Intel Xeon).", "r²SCAN single point with band energies (24 atoms, 36 k-points, bands at 9 k-points): 36 s on 4 vCPUs (Intel Xeon).", "Together these used 22 vCPU-minutes."]}}